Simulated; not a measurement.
{"formula": "SrSn2Te3", "space_group": "Immm", "property": "dielectric response", "method": {"name": "r²SCAN perturbation theory for the field, and r²SCAN+rVV10 finite displacements for the vibrations, at 0 K", "program": "dft", "known_error": "In our tests against measurements, in r²SCAN, electronic permittivities of main-group and closed-shell compounds were typically 4% too high (65 crystals)."}, "notes": ["In our tests on crystals that have gaps under 1.5 eV and no Pb or Bi, the electronic permittivity was up to 40% off.", "The indices and the reflectance, at normal incidence, hold well below the gap and above the vibrations, and the polarisability is by Clausius and Mossotti's relation. A single permittivity is a mean over directions, and the single index and the reflectance follow from the mean electronic permittivity. The principal indices are listed lowest first, and the birefringence is their spread.", "Tensors have x along a and y in the plane of a and b, and a Born tensor is that of the atom at its site's listed position, with a row for each direction of the field. An element's sites are numbered in the structure's order.", "The listed frequencies are harmonic, at Γ and transverse, with each degenerate set given once, and a negative one is imaginary. Stability away from Γ wasn't calculated.", "The values leave out spin–orbit coupling.", "The remaining notes are on the crystal's structure and ground state.", "Without spin–orbit coupling, a narrow gap in r²SCAN+rVV10 of a compound of Sb, Te, Hg or Tl can be too wide as well as too narrow.", "With spin–orbit coupling a gap in r²SCAN+rVV10 is usually too narrow, so it needn't be nearer the real one than the gap without."], "caution": "Some of these results are doubtful; see the notes after them.", "values": {"static_permittivity": null, "electronic_permittivity": 19.5, "ionic_permittivity": null, "refractive_index": 4.42, "principal_refractive_indices": [3.851, 4.194, 5.108], "birefringence": 1.257, "reflectance_below_the_gap": 0.398, "electronic_polarisability_Å3_per_formula_unit": 41.7, "static_permittivity_tensor": null, "electronic_permittivity_tensor": [[17.6, 0, 0], [0, 26.1, 0], [0, 0, 14.8]], "born_charges_e": [{"site": "Sr", "mean": 2.22, "tensor": [[2.03, 0, 0], [0, 1.51, 0], [0, 0, 3.13]]}, {"site": "Sn", "mean": 5.67, "tensor": [[5.89, 0, 0], [0, 6.63, 0], [0, 0, 4.5]]}, {"site": "Te1", "mean": -3.85, "tensor": [[-5.39, 0, 0], [0, -1.72, 0], [0, 0, -4.45]]}, {"site": "Te2", "mean": -4.86, "tensor": [[-4.21, 0, 0], [0, -6.53, 0], [0, 0, -3.84]]}], "infrared_active_frequencies_cm-1": [-41, 33, 51, 73, 73, 88, 118, 128, 160], "permittivity_that_each_adds": null, "other_optical_frequencies_cm-1": [28, 56, 57, 91, 95, 110], "highest_polar_longitudinal_frequency_cm-1": 164}, "structure": {"cell": {"a": 4.565, "b": 6.447, "c": 13.784}, "sites": [["Sr", "2a", 0, 0, 0], ["Sn", "4i", 0, 0, 0.3347], ["Te", "2d", 0.5, 0, 0.5], ["Te", "4j", 0.5, 0, 0.1741]], "relaxed_in": "r²SCAN+rVV10", "starting_structure": "a calculated one from the Alexandria database"}, "ground_state": {"method": "r²SCAN+rVV10", "program": "dft", "energy_above_hull_meV_per_atom": 41, "magnetic_order": "none"}, "notes_on_the_results": {"notes": ["The least direct gap is only 0.83 eV in r²SCAN+rVV10, whose gaps are usually too narrow, so the electronic permittivity and the figures that grow with it may be too large. In our tests r²SCAN's ε∞ was 7% above measurement in GaAs, but 29% in Cu₂O, whose band edge has d states.", "The static permittivity is too unsure to count as a result. A vibration at Γ is imaginary, at 41i cm⁻¹, so in r²SCAN+rVV10 the crystal would distort, unless zero-point motion or heat holds it. The ions' response holds only at a minimum. Moving the atoms along the vibration at 41i cm⁻¹ would lower the space group to Imm2. From the electrons and the real vibrations alone, the static permittivity would be 226 along a, 27.3 along b and 48.6 along c, with a mean of 101. That leaves out a polar vibration that came out imaginary or at zero, so a real crystal's value may be far higher for a field along that vibration's dipole.", "The lowest optical vibration's kinetic energy is 51% Te and 49% Sn, and the highest one's 58% Sr and 42% Te.", "By site, the lowest vibration's kinetic energy is 51% Te2 and 49% Sn.", "The structure's symmetry forbids piezoelectricity."]}, "run_times": {"this_property": ["r²SCAN+rVV10 finite-difference Γ-point phonons with their ground state (6 atoms, 135 k-points): 49 s on 16 vCPUs (Intel Xeon).", "r²SCAN DFPT permittivity and Born charges with their ground state (6 atoms, 135 k-points, 1,080-point k-mesh for the density and further k-points of its own for the field's response): 3.8 min on 16 vCPUs (AMD EPYC).", "Together these used 74 vCPU-minutes."]}}